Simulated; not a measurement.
{"formula": "Ta7W", "space_group": "R-3m", "property": "electric field gradients and quadrupole couplings", "method": {"name": "r²SCAN", "program": "dft", "known_error": "In our tests on 74 crystals, 83 quadrupole couplings of various elements lay typically 10% from the measured ones, and within 25% four times in five, though small ones can be far off."}, "notes": ["The gradients are for atoms at rest. Vzz is the tensor's principal value of largest size. A coupling is the size of eQVzz/h, for the isotope's tabulated quadrupole moment Q (Stone, IAEA, INDC(NDS)-0833, 2021). A site's number counts its element's sites in the structure's order.", "Spin–orbit coupling is left out, which can move the gradients at and beside Ta and W. In our tests it moved some heavy elements' by next to nothing, and Bi's in Bi₂Se₃ by over half.", "We haven't compared a gradient at W with measurement, so the known error doesn't cover it."], "caution": "Some of these results are doubtful; see the notes after them.", "structure": {"cell": {"a": 9.286, "c": 11.396}, "sites": [["Ta", "6c", 0, 0, 0.1272], ["Ta", "18h", 0.1648, 0.8352, 0.4574], ["Ta", "18h", 0.1646, 0.8354, 0.7076], ["W", "6c", 0, 0, 0.3768]], "relaxed_in": "r²SCAN", "starting_structure": "a calculated one from the Alexandria database"}, "values": {"sites": {"Ta1": {"Vzz_1e21_V_per_m2": -4.04, "asymmetry": 0.0, "Vzz_axis": "along c (along its bonds to Ta and W)", "isotope": "181Ta", "quadrupole_coupling_size_MHz": 309, "highest_NQR_line_MHz": 66.3}, "Ta2": {"Vzz_1e21_V_per_m2": -4.21, "asymmetry": 0.12, "Vzz_axis": "along its bonds to Ta and W", "isotope": "181Ta", "quadrupole_coupling_size_MHz": 323, "highest_NQR_line_MHz": 69.1}, "Ta3": {"Vzz_1e21_V_per_m2": -3.77, "asymmetry": 0.14, "Vzz_axis": "along its bonds to Ta and W", "isotope": "181Ta", "quadrupole_coupling_size_MHz": 289, "highest_NQR_line_MHz": 61.8}, "W": {"Vzz_1e21_V_per_m2": -2.84, "asymmetry": 0.0}}}, "ground_state": {"method": "r²SCAN", "program": "dft", "energy_above_hull_meV_per_atom": 17, "magnetic_order": "none"}, "notes_on_the_results": {"notes": ["At Ta2, a coarser mesh of k-points changes the gradient by 11%.", "At Ta3, a coarser mesh of k-points changes the gradient by 7%.", "By Löwdin's projections, Ta1's d orbitals hold 4.10 electrons, and dxy + dx²−y² − (dxz + dyz)/2 − dz² is +0.01, with z along the axis of Vzz; Ta2's d orbitals hold 4.14 electrons, and dxy + dx²−y² − (dxz + dyz)/2 − dz² is +0.02, with z along the axis of Vzz; Ta3's d orbitals hold 4.12 electrons, and dxy + dx²−y² − (dxz + dyz)/2 − dz² is +0.01, with z along the axis of Vzz. These counts move charge from anions to cations, so they compare only between sites with like neighbours, and to about 0.03 electron. A positive imbalance makes Vzz more positive, but uneven p orbitals, which aren't counted, often outweigh it.", "At W, a coarser mesh of k-points may change the gradient by up to a quarter, or by 0.04 × 10²¹ V/m² where it is small."]}, "run_times": {"this_property": ["r²SCAN single point with electric field gradients, 2 runs (16 atoms): 10 s (500 k-points) and 15 s (686 k-points) on 16 vCPUs (AMD EPYC).", "r²SCAN single point (16 atoms, 500 k-points): 14 s on 16 vCPUs (AMD EPYC).", "Together these used 10 vCPU-minutes."]}}